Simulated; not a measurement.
{"formula": "CuIrS2", "space_group": "R-3m", "property": "phonon spectrum", "method": {"name": "harmonic phonons by finite displacements in r²SCAN", "program": "Our DFT code for the forces and phonopy 4.13 for the interpolation, with our own scripts for the force constants and sums", "known_error": "In our tests of r²SCAN, 11 of 136 crystals with a measured structure had an imaginary mode, and in 7 crystals whose lowest mode was at 20i to 73i cm⁻¹, VASP's lay within 9 cm⁻¹ of it."}, "notes": ["The force constants are from frozen waves at 8 distinct wavevectors, on a superlattice that is at least 14 Å across.", "The LO–TO splitting is from Born charges and ε∞ found by perturbation theory in our DFT code with r²SCAN.", "The zone's boundary is listed only where a wave doubles the cell.", "The dispersion's lines are in the reciprocal axes of the conventional cell, and run from Γ up to the wave that doubles the primitive cell. A point with * is interpolated, which is least sure for the lowest branches, and can make a real mode imaginary. At ζ = 0 the longitudinal modes have their shift for that direction.", "A negative frequency is an imaginary one.", "Wavevectors q are in the reciprocal axes of the conventional cell.", "The values leave out spin–orbit coupling.", "The remaining notes are on the crystal's structure and ground state.", "r²SCAN puts Cu's and Ag's filled d levels too high, so such a compound's gap is typically 0.6 to 1.1 eV too narrow, and can close."], "caution": "Some of these results are doubtful; see the notes after them.", "structure": {"cell": {"a": 3.587, "c": 19.809}, "sites": [["Cu", "3a", 0, 0, 0], ["Ir", "3b", 0, 0, 0.5], ["S", "6c", 0, 0, 0.1079]], "relaxed_in": "r²SCAN", "starting_structure": "a calculated one from the Alexandria database"}, "values": {"has_imaginary_modes": true, "most_imaginary_frequency_cm-1": -17, "most_imaginary_at": "q = (0, 1/2, 1)", "highest_frequency_cm-1": 469, "optical_frequencies_at_gamma_cm-1": [95, 95, 208, 318, 318, 358, 358, 432, 448], "frequencies_at_zone_boundary_cm-1": {"q = (0, 1/2, 1)": [-17, 77, 142, 144, 194, 201, 301, 338, 352, 354, 412, 445], "q = (0, 0, 3/2)": [22, 22, 91, 91, 113, 201, 327, 327, 346, 346, 393, 469], "q = (1/2, 0, 1/2)": [54, 83, 138, 142, 176, 203, 313, 321, 339, 369, 409, 439]}, "dispersion_cm-1": {"(ζ, 0, 0)": {"ζ = 0": [0, 0, 0, 95, 96, 208, 318, 318, 358, 359, 432, 448], "ζ = 3/8*": [57, 79, 107, 131, 186, 195, 315, 319, 342, 355, 429, 436], "ζ = 3/4": [60, 83, 94, 117, 135, 198, 319, 327, 336, 351, 409, 461], "ζ = 9/8*": [42, 63, 86, 92, 104, 203, 319, 328, 345, 349, 405, 465], "ζ = 3/2": [-17, 77, 142, 144, 194, 201, 301, 338, 352, 354, 412, 445]}, "(ζ, ζ, 0)": {"ζ = 0": [0, 0, 0, 95, 96, 208, 318, 318, 358, 359, 432, 448], "ζ = 1/6*": [58, 72, 81, 116, 158, 199, 311, 332, 336, 352, 435, 440], "ζ = 1/4": [63, 64, 120, 155, 188, 189, 299, 336, 338, 364, 420, 434], "ζ = 1/3*": [46, 66, 147, 175, 183, 185, 292, 339, 341, 380, 399, 435], "ζ = 1/2": [-17, 77, 142, 144, 194, 201, 301, 338, 352, 354, 412, 445]}, "(0, 0, ζ)": {"ζ = 0": [0, 0, 0, 95, 95, 209, 318, 318, 358, 358, 432, 448], "ζ = 3/8*": [9, 9, 40, 95, 95, 208, 319, 319, 357, 357, 423, 454], "ζ = 3/4*": [16, 16, 76, 93, 93, 206, 322, 322, 353, 353, 409, 462], "ζ = 9/8*": [21, 21, 91, 91, 103, 203, 325, 325, 348, 348, 397, 467], "ζ = 3/2": [22, 22, 91, 91, 113, 201, 327, 327, 346, 346, 393, 469]}}, "density_of_states": {"bin_width_cm-1": 25, "percent_of_modes": [1, 4, 8, 8, 5, 8, 3, 11, 2, 0, 0, 2, 8, 16, 8, 1, 7, 6, 3], "percent_imaginary": 0.1}, "mean_frequency_cm-1": null, "zero_point_energy_meV_per_atom": null, "vibrational_entropy_J_per_K_mol_atoms": null, "isochoric_heat_capacity_J_per_K_mol_atoms": null}, "ground_state": {"method": "r²SCAN", "program": "our DFT code", "energy_above_hull_meV_per_atom": 51, "magnetic_order": "none"}, "notes_on_the_results": {"notes": ["There are imaginary modes at 1 of the 8 wavevectors that were calculated. The lowest calculated mode is 17i cm⁻¹ at q = (0, 1/2, 1). It has 89% of its kinetic energy on Cu, and moves the atoms mostly perpendicular to c. Cu moves furthest. So the crystal would probably distort at 0 K, unless zero-point motion prevents it. Heat can make such a structure stable, which harmonic phonons can't show.", "The optical frequencies at Γ are without the shift of the longitudinal modes, which takes none above the highest.", "The sums over the modes don't count as values, since they need every mode to be real. With every imaginary mode taken as a real one of the same size, the sums over the zone give a mean frequency of 244 cm⁻¹, a zero-point energy of 45.3 meV per atom, and at 298 K an entropy of 28.1 and a heat capacity of 21.7 J/(K·mol of atoms). The lowest gap in the spectrum runs from 209 to 292 cm⁻¹."]}, "run_times": {"this_property": ["Our DFT code, r²SCAN single point, 19 runs: from 12 s (4 atoms, 512 k-points) to 43 s (8 atoms, 256 k-points) on 4 vCPUs, summing to 9.1 min.", "Our DFT code, r²SCAN single point, 15 runs (16 atoms, 128 k-points): 15 to 23 s each on 16 vCPUs (AMD EPYC), summing to 4.8 min.", "Our DFT code, r²SCAN DFPT permittivity and Born charges with their ground state (4 atoms, 432 k-points, further k-points of its own for the field's response): 28 s on 4 vCPUs (AMD EPYC).", "phonopy, phonon spectrum and thermal properties from given force constants (4 atoms): 2 s on 4 vCPUs (AMD EPYC).", "phonopy, phonon density of states from given force constants (4 atoms): 2 s on 4 vCPUs (AMD EPYC).", "phonopy, phonon dispersion from given force constants (4 atoms): 1 s on 4 vCPUs (AMD EPYC).", "Together these used 1.9 vCPU-hours."]}}